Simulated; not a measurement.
{"formula": "AgSeS2O8", "space_group": "C2/m", "property": "Bader charges", "method": {"name": "r²SCAN+rVV10, with Bader's analysis of the density", "program": "our DFT code", "known_error": "In our tests on over 100 crystals, our DFT code's and VASP's mean charges of an element differed by 0.01 e in the median, and by about 0.3 e at most, in perchlorates, where our DFT code's match a calculation with all the electrons."}, "notes": ["Sites are numbered by element in the order of the structure's list, and are given only where an element's atoms differ by 0.05 e or more.", "A Bader charge is not an oxidation state: in a salt it's usually smaller, and in an alloy it also counts how the atoms share the space.", "Our own script averages the atoms' charges, and gives any maximum of the density on a bond between two like atoms of a non-metal or metalloid to those atoms.", "The remaining notes are on the crystal's structure and ground state.", "Where the moments lie on non-metals, the gap in r²SCAN+rVV10 can be far narrower than a hybrid functional's.", "r²SCAN+rVV10 can choose the wrong magnetic order, or give one to a crystal that really has none."], "caution": "The crystal's structure or ground state is in some doubt; see the notes after the results.", "structure": {"cell": {"a": 8.766, "b": 5.104, "c": 7.324, "beta": 100.25}, "sites": [["Ag", "2a", 0, 0, 0], ["Se", "2c", 0, 0, 0.5], ["S", "4i", 0.3748, 0, 0.263], ["O", "4i", 0.2907, 0, 0.0751], ["O", "4i", 0.2886, 0, 0.4125], ["O", "8j", 0.0148, 0.2608, 0.7162]], "relaxed_in": "r²SCAN+rVV10", "starting_structure": "a calculated one from the Alexandria database"}, "values": {"mean_charges_e": {"Ag": 0.82, "Se": 1.6, "S": 3.99, "O": -1.3}, "charges_of_unlike_sites_e": {"O1": -1.36, "O2": -1.38, "O3": -1.23}, "mean_basin_volumes_Å3": {"Ag": 19.1, "Se": 15.3, "S": 3.8, "O": 14.6}}, "ground_state": {"method": "r²SCAN+rVV10", "program": "our DFT code", "energy_above_hull_meV_per_atom": 111, "magnetic_order": "antiferromagnetic"}, "notes_on_the_results": {"notes": ["The remaining notes are on the crystal's structure and ground state.", "The crystal's relaxation moved far from the starting structure.", "The crystal's strongest bonds, judged by their lengths, formed layers before its relaxation, and now form a three-dimensional network."]}, "run_times": {"this_property": ["Our DFT code, r²SCAN+rVV10 single point with Bader charges (24 atoms, 120 k-points, spin-polarised): 69 s on 16 vCPUs (AMD EPYC)."]}}